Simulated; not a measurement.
{"formula": "Na2BeH4", "space_group": "Pnma", "property": "refractive index and optical absorption", "method": {"name": "r²SCAN by independent particles, moved to HSE06's gap, without excitons, local fields, phonons or spin–orbit coupling", "program": "dft", "known_error": "In our tests on 54 crystals with direct gaps over 1.2 eV, it missed the refractive index measured below the gap by 3% on average, while Abbe numbers were about a quarter too high, and absorption near the edge was often only half the measured."}, "notes": ["Coordinates of k are in the reciprocal axes of the conventional cell.", "The remaining notes are on the crystal's structure and ground state.", "The gap in r²SCAN is typically 20 to 30% too narrow, by our tests."], "values": {"refractive_index_at_long_wavelengths": 1.66, "electronic_permittivity": 2.77, "refractive_index_at_589_nm": 1.7, "refractive_index_at_589_nm_by_polarisation": {"along a": 1.69, "along b": 1.7, "along c": 1.7}, "birefringence_at_long_wavelengths": 0.012, "birefringence_at_589_nm": 0.013, "abbe_number": 29, "onset_of_direct_absorption_at_1_per_μm_eV": 6.06, "onset_above_band_gap_eV": 0.5, "onset_of_direct_absorption_at_10_per_μm_eV": 6.68, "direct_absorption_at_589_nm_per_μm": 0, "efficiency_of_an_ideal_solar_cell_0.5_μm_thick_by_direct_absorption_percent": 0.0}, "structure": {"cell": {"a": 6.539, "b": 5.021, "c": 8.847}, "sites": [["Na", "4c", 0.0134, 0.25, 0.1855], ["Na", "4c", 0.3443, 0.25, 0.91], ["Be", "4c", 0.2694, 0.25, 0.5784], ["H", "4c", 0.1957, 0.25, 0.4246], ["H", "4c", 0.4868, 0.25, 0.5848], ["H", "8d", 0.1888, 0.0177, 0.6515]], "relaxed_in": "r²SCAN", "starting_structure": "a guess, made by putting other elements into another crystal's structure, and relaxing or resizing it with learned potentials"}, "ground_state": {"method": "r²SCAN", "program": "dft", "energy_above_hull_meV_per_atom": 0, "magnetic_order": "none"}, "notes_on_the_results": {"notes": ["Every transition is moved up by 0.55 eV, which makes the least direct gap 5.74 eV, as in HSE06. The band gap in HSE06 is 5.57 eV, and without phonons nothing is absorbed between the two.", "The transition across r²SCAN's least direct gap, at a point near k = (0, 0.28, 0), is forbidden or nearly so: its Kane energy 2|p|²/m is under 0.01 eV. The first transition at that point whose mean Kane energy is 1 eV or more lies 1.15 eV higher.", "Direct absorption that is under 1 per μm, but can still matter in a thick piece, begins at the least direct gap of 5.74 eV.", "Some polarisation reaches 1 per μm at 5.90 eV, and at 6.20 eV all of them do, a spread of 0.30 eV. By axis, it is first reached at 5.90 eV along a, 6.03 eV along b and 6.15 eV along c. In between, the strongest absorption falls back to 0.87 per μm, at 6.02 eV.", "Up to 13 eV, the mean ε₂, smoothed by 0.1 eV, has a peak of 8.4 at 7.6 eV.", "The onsets share the error of HSE06's gap. In our tests on crystals other than halides to which it gave 4 to 6 eV, HSE06 missed 14 measured band gaps by 0.4 eV on average, nearly always too narrow, and 28 edges of absorption by as much, either way."]}, "run_times": {"this_property": ["HSE06 single point with band energies (28 atoms, 24 k-points, bands at 5 k-points): 11 s on 16 vCPUs (AMD EPYC).", "r²SCAN single point with independent-particle optics (28 atoms, 72 k-points, 36-point k-mesh for the optics, 118 bands, k·p interpolation between the k-points): 59 s on 4 vCPUs (AMD EPYC).", "r²SCAN single point with independent-particle optics (28 atoms, 72 k-points, 1 k-point for the optics, 47 empty bands): 15 s on 4 vCPUs (AMD EPYC).", "Together these used 7.9 vCPU-minutes."]}}